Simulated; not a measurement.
{"formula": "CuNi2S4", "space_group": "Fd-3m", "property": "magnetic moments under pressure", "method": {"name": "r²SCAN, from cells of slightly less and more volume with the shape and atoms relaxed, at 0 K", "program": "dft", "known_error": "In our tests of r²SCAN on three strongly magnetic metals, the net moment's fall with pressure was within 12% of the measured one in two of them, but three times too small in YFe₂, and in 29 crystals whose d ln m/d ln V was 1 or more, another meta-GGA found no magnetic order in half, and typically differed by a factor of two in the rest."}, "notes": ["The remaining notes are on the crystal's structure and ground state.", "Without a U, r²SCAN can turn an insulating sulfide or selenide with moments into a metal, as r²SCAN did GaV₄S₈ in our tests, though most such metals had no gap in HSE06 either.", "r²SCAN can give a metal moments that are too large, or that the real one lacks, and can choose the wrong order."], "caution": "The crystal's structure or ground state is in some doubt; see the notes after the results.", "structure": {"origin_choice": 2, "cell": {"a": 9.545}, "sites": [["Cu", "8a", 0.125, 0.125, 0.125], ["Ni", "16d", 0.5, 0.5, 0.5], ["S", "32e", 0.2609, 0.2609, 0.2609]], "relaxed_in": "r²SCAN", "starting_structure": "a guess, made by putting other elements into another crystal's structure, and relaxing or resizing it with learned potentials"}, "values": {"log_moment_slope_with_log_volume": 1.8, "hydrostatic_bulk_modulus_GPa": 110}, "ground_state": {"method": "r²SCAN", "program": "dft", "energy_above_hull_meV_per_atom": 0, "magnetic_order": "ferromagnetic"}, "notes_on_the_results": {"notes": ["With 2% less and more volume (steps of 0.02 in ln V), and the shape and atoms relaxed, in the same magnetic order, the pressure changes by +2.32 and −2.10 GPa, which is a bulk modulus of 110 GPa.", "The integral of the spin density's size, which is 0.19 μB per atom, changes by −3.37% when squeezed and by +3.84% when stretched, so d ln m/d ln V is 1.80. The net moment doesn't change.", "The remaining notes are on the crystal's structure and ground state.", "Learned potentials relaxed some other structures of this formula and put them higher, and DFT didn't calculate them, so one may still be lower.", "The Ni ions lie on a symmetry axis and, by a rough count from the net moment, may have their d level partly filled, and no run started from a Jahn–Teller distortion that alternates from ion to ion. So r²SCAN could have missed a gap that needs such a distortion, or an order of the orbitals or charges."]}, "run_times": {"this_property": ["r²SCAN relaxation in a fixed cell, 3 runs (14 atoms, 432 k-points, spin-polarised): from 14 s (2 steps) to 17 s (3 steps) on 16 vCPUs (AMD EPYC), summing to 48 s."]}}